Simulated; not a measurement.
{"formula": "SrTiSi2O7", "space_group": "Cmcm", "property": "surface energy and band edges", "of": {"face": "(1 5 0)", "termination": "TiO2 (out of Ti2O6), with O at 0.84 Å, half a plane of Sr2Si4O6 at 1.30 Å, TiO4 (out of Ti2O6) at 2.57 Å and O at 3.39 Å beneath it as cut"}, "method": {"name": "r²SCAN on a slab", "program": "dft"}, "notes": ["The cut isn't flat, but goes round some atoms.", "The cut breaks 20.4 Sr–O (2.66 to 2.84 Å) and 3.7 Ti–O (2.00 Å) bonds per nm², for the two new faces together.", "The slab is bare and stoichiometric. A learned potential (PET-OMat) chose its cut and starting positions, from which r²SCAN relaxed it, with its middle held.", "The remaining notes are on the crystal's structure and ground state.", "In a wide-gap oxide of Ti, V, Nb, Ta, Mo or W, the gap in r²SCAN is typically 0 to 15% below the measured edge of absorption, by our tests."], "caution": "Some of these results are doubtful; see the notes after them.", "structure": {"cell": {"a": 5.352, "b": 14.462, "c": 7.083}, "sites": [["Sr", "4c", 0, 0.3011, 0.25], ["Ti", "4c", 0, 0.6085, 0.25], ["Si", "8f", 0, 0.1092, 0.5251], ["O", "4a", 0, 0, 0], ["O", "4c", 0, 0.4934, 0.25], ["O", "4c", 0, 0.8606, 0.25], ["O", "16h", 0.25, 0.154, 0.0622]], "relaxed_in": "r²SCAN", "starting_structure": "a calculated one from the Materials Project", "slab": {"atoms": 154, "thickness_A": 17.8, "surface_cell": {"a": 7.08, "b": 15.21, "gamma": 90.0}}}, "values": {"surface_energy_J_per_m2": null, "ionisation_energy_eV": null, "electron_affinity_eV": null}, "ground_state": {"method": "r²SCAN", "program": "dft", "energy_above_hull_meV_per_atom": 13, "magnetic_order": "none"}, "notes_on_the_results": {"notes": ["More than 3.5 Å below the face, neighbouring atoms move 0.5 Å against each other as the slab relaxes, so it may no longer be a piece of this crystal. So its figures are unreliable, and none is given as a value."], "on_the_method": {"known_error": "None applies, since it gives no value."}}, "run_times": {"this_property": ["The learned potential PET-OMat, first guess at the structure, which DFT may not use (22 atoms): 23 s on 4 vCPUs (Intel Xeon).", "The learned potential PET-OMat, screening and relaxations of candidate slabs, 3 runs: from 5.7 min (at most 128 atoms, 1 face) to 20 min (at most 128 atoms, 13 faces) on 16 vCPUs (AMD EPYC), summing to 36 min.", "r²SCAN relaxation in a fixed cell, 4 runs (cell with vacuum): from 16 s (44 atoms, 9 k-points, 4 steps) to 2.9 min (154 atoms, 6 k-points, 10 steps) on 16 vCPUs (AMD EPYC), summing to 5.3 min.", "r²SCAN single point, 4 runs: from 15 s (22 atoms, 48 k-points) to 48 s (44 atoms, 12 k-points, cell with vacuum) on 4 vCPUs (AMD EPYC), summing to 1.9 min.", "r²SCAN single point, 3 runs (cell with vacuum): from 20 s (66 atoms, 12 k-points) to 1.7 min (154 atoms, 6 k-points) on 16 vCPUs (AMD EPYC), summing to 3.1 min.", "r²SCAN single point with band energies, 2 runs (cell with vacuum): 61 s (66 atoms, 12 k-points, bands at 22 k-points) and 2.6 min (154 atoms, 6 k-points, bands at 14 k-points) on 16 vCPUs (AMD EPYC).", "r²SCAN single point with band energies (22 atoms, 36 k-points, bands at 1 k-point): 15 s on 4 vCPUs (AMD EPYC).", "HSE06 single point with band energies (22 atoms, 36 k-points, bands at 2 k-points): 28 s on 16 vCPUs (AMD EPYC).", "HSE06 single point (44 atoms, 6 k-points, cell with vacuum): 3.4 min on 16 vCPUs (AMD EPYC).", "Together these used 14 vCPU-hours.", "These runs were for 2 cuts of its faces together."]}}